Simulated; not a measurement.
{"formula": "MnPa2S6", "space_group": "Pnnm", "property": "relaxed structure and formation energy", "method": {"name": "r²SCAN+rVV10", "program": "dft", "known_error": "On compounds of Pa to Cm in our tests, with or without rVV10, it missed over 50 measured formation enthalpies by 0.07 to 0.08 eV per atom and 147 volumes by 2.2% on average. Its competing phases and elements may have used any of our builds. Put on one zero, their energies agreed within 0.13 meV per atom in nine of ten, but about one magnetic run in fifty ended in another state."}, "notes": ["A learned potential took the relaxation's first steps, and DFT finished it. No distortion of lower symmetry was looked for, except any that an order of spins or orbitals brings, so the crystal may be unstable against one.", "The values with spin–orbit coupling rest on a further run, with no atom moved and the spins started along c. All the others leave it out. With Pa to Cm we haven't tested the coupling's effect on the formation energy against measurement, and it can differ much between functionals and between programs.", "The hull is built from a list of measured and predicted phases of these elements, in the same method. Most of those were relaxed by a learned potential and then loosely by DFT, which in a few left the potential's cell as it was.", "In our tests the cohesive energies of 22 transition metals missed by 0.4 eV per atom on average, and a compound carries its elements' errors in proportion.", "In our tests the cohesive energies of Th to Cm missed by up to 1 eV per atom.", "A label such as S1 counts that element's sites, in the structure's order.", "Our list of phases has no other structure of this formula, so none was compared.", "Few compounds of Pa have been made, so a missing competing phase is likelier than usual.", "Protactinium has no stable isotope, so this crystal is radioactive.", "Without a U, the gap in r²SCAN+rVV10 of a compound with moments on an open d shell can be several times too narrow.", "With spin–orbit coupling a gap in r²SCAN+rVV10 is usually too narrow, so it needn't be nearer the real one than the gap without.", "r²SCAN+rVV10 can choose the wrong magnetic order, or give one to a crystal that really has none."], "structure": {"cell": {"a": 6.104, "b": 6.395, "c": 11.353}, "sites": [["Mn", "2a", 0, 0, 0], ["Pa", "4f", 0, 0.5, 0.1774], ["S", "4g", 0.2226, 0.3339, 0], ["S", "8h", 0.2478, 0.8361, 0.1582]], "relaxed_in": "r²SCAN+rVV10", "before_relaxation": {"source": "a calculated one from the Alexandria database", "space_group": "Pnnm", "cell": {"a": 6.298, "b": 6.34, "c": 11.341}, "sites": [["Mn", "2a", 0, 0, 0], ["Pa", "4f", 0, 0.5, 0.1791], ["S", "4g", 0.2122, 0.3321, 0], ["S", "8h", 0.2419, 0.8396, 0.1595]]}}, "values": {"formation_energy_eV_per_atom": -1.556, "energy_above_hull_meV_per_atom": 71, "cohesive_energy_eV_per_atom": 5.52, "band_gap_eV": 1.08, "gap_is_direct": false, "least_direct_gap_eV": 1.1, "density_g_per_cm3": 5.32, "volume_Å3_per_atom": 24.62, "magnetic_order": "antiferromagnetic", "kind_of_order_is_decided_in_this_method": true, "net_moment_μB_per_formula_unit": 0.0, "formation_energy_with_spin_orbit_eV_per_atom": -1.571, "band_gap_with_spin_orbit_eV": 0.94, "dimensions_of_bonding": 3, "is_polar": false, "nearest_neighbours_Å": {"Mn–S": 2.53, "Pa–S": 2.64}, "neighbours": {"Mn": "6 S (2 at 2.53 and 4 at 2.57 Å) [MnS₆ octahedron]", "Pa": "6 S (4 at 2.64 and 2 at 2.65 Å) [PaS₆ octahedron, angles 81 to 95°]", "S1": "1 Mn at 2.53 Å and 2 Pa at 2.65 Å", "S2": "1 Mn at 2.57 Å and 2 Pa at 2.64 Å"}, "shortest_distances_of_other_pairs_Å": {"Mn–Pa": 3.78}, "lowest_mixture_of_other_formulas": [{"formula": "Pa2S5", "space_group": "C2/c", "share_of_atoms": 0.778, "formation_energy_eV_per_atom": -1.776, "structure_is_from": "Alexandria"}, {"formula": "MnS", "space_group": "F-43m", "share_of_atoms": 0.222, "formation_energy_eV_per_atom": -1.103, "structure_is_from": "the Materials Project"}], "energy_above_that_mixture_meV_per_atom": 71}, "notes_on_the_results": {"notes": ["Through its 6 S, Mn shares edges with 4 Pa, and corners with 4 Pa. Through its 6 S, Pa shares edges with 2 Mn and 1 Pa, and corners with 2 Mn and 4 Pa (Pa–S–Pa 127°).", "The formation energy is relative to antiferromagnetic δ-Mn (lower in r²SCAN+rVV10 than its usual form), tetragonal Pa and orthorhombic S₈.", "The MnS in the mixture lies 13 meV per atom below its usual form, which is in space group Fm-3m (COD 9008675).", "The band gap is indirect, from the zone-boundary point k = (0.5, 0, 0) to a point near k = (0.12, 0.1, 0.5). The least direct gap lies at a point near k = (0.08, 0.13, 0.44). Here k is in the reciprocal axes of the conventional cell."]}, "run_times": {"relaxation_and_ground_state": ["The learned potential PET-OMat, first guess at the structure, which DFT may not use (18 atoms): 9 s on 4 vCPUs (AMD EPYC).", "r²SCAN+rVV10 single point, 4 runs (18 atoms, spin-polarised): from 32 s (32 k-points, light settings) to 39 s (24 k-points) on 4 vCPUs (Intel Xeon), summing to 2.3 min.", "r²SCAN+rVV10 single point, 9 runs (spin-polarised): from 8 s (18 atoms, 36 k-points, light settings) to 24 s (18 atoms, 90 k-points) on 16 vCPUs, summing to 2.1 min.", "r²SCAN+rVV10 relaxation (18 atoms, 48 k-points, spin-polarised, 6 steps): 29 s on 16 vCPUs (Intel Xeon).", "r²SCAN+rVV10 single point with band energies, 3 runs (18 atoms, spin-polarised): from 24 s (18 k-points, bands at 17 k-points) to 61 s (90 k-points, bands at 76 k-points) on 16 vCPUs (Intel Xeon), summing to 2.1 min.", "r²SCAN+rVV10+SOC single point with band energies, 2 runs (18 atoms, 18 k-points): 37 s (bands at 17 k-points) and 95 s (with a search for the band edges over many further k-points) on 16 vCPUs (Intel Xeon).", "Together these used 2.0 vCPU-hours."]}}